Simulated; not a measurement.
{"formula": "Sr3Ca2Au", "space_group": "Immm", "property": "electric field gradients and quadrupole couplings", "method": {"name": "r²SCAN", "program": "dft", "known_error": "These runs use's own PAW data, which differ from the ground state's."}, "notes": ["The gradients are for atoms at rest. Vzz is the tensor's principal value of largest size. A coupling is the size of eQVzz/h, for the isotope's tabulated quadrupole moment Q (Stone, IAEA, INDC(NDS)-0833, 2021). A site's number counts its element's sites in the structure's order.", "Spin–orbit coupling is left out, which can move the gradients at and beside Au. In our tests it moved some heavy elements' by next to nothing, and Bi's in Bi₂Se₃ by over half."], "caution": "Some of these results are doubtful; see the notes after them.", "structure": {"cell": {"a": 4.242, "b": 6.061, "c": 21.162}, "sites": [["Sr", "2a", 0, 0, 0], ["Sr", "4i", 0, 0, 0.3931], ["Ca", "4i", 0, 0, 0.2049], ["Au", "2d", 0.5, 0, 0.5]], "relaxed_in": "r²SCAN", "starting_structure": "a calculated one from the Alexandria database"}, "values": {"sites": {"Sr1": {"Vzz_1e21_V_per_m2": -5.54, "asymmetry": 0.38, "isotope": "87Sr", "quadrupole_coupling_size_MHz": 40.8, "highest_NQR_line_MHz": 6.73}, "Sr2": {"Vzz_1e21_V_per_m2": 3.17, "asymmetry": 0.01, "isotope": "87Sr", "quadrupole_coupling_size_MHz": 23.4, "highest_NQR_line_MHz": 3.9}, "Ca": {"Vzz_1e21_V_per_m2": 0.74, "asymmetry": 0.45, "isotope": "43Ca", "quadrupole_coupling_size_MHz": 0.732, "highest_NQR_line_MHz": 0.154}, "Au": {"Vzz_1e21_V_per_m2": 5.16, "asymmetry": 0.45, "Vzz_axis": "along b (towards a neighbouring Sr)", "isotope": "197Au", "quadrupole_coupling_size_MHz": 68.2, "highest_NQR_line_MHz": 35.3}}}, "ground_state": {"method": "r²SCAN", "program": "dft", "energy_above_hull_meV_per_atom": null, "magnetic_order": null}, "notes_on_the_results": {"notes": ["By Löwdin's projections in the DFT code, Au's d orbitals hold 9.67 electrons, and dxy + dx²−y² − (dxz + dyz)/2 − dz² is +0.01, with z along the axis of Vzz. These counts move charge from anions to cations, so they compare only between sites with like neighbours, and to about 0.03 electron. A positive imbalance makes Vzz more positive, but uneven p orbitals, which aren't counted, often outweigh it.", "The gradient at Au is less sure than the known error says. Those of linear gold(I) were 11 to 38% too small, and those of square-planar gold(III) up to 1.9 mm/s off, most of all where the measured one is near zero.", "At Sr1, Sr2 and Ca, a coarser mesh of k-points may change the gradient by up to a quarter, or by 0.04 × 10²¹ V/m² where it is small.", "The remaining notes are on the crystal's structure and ground state.", "We don't give the energy above the hull, which is in doubt."]}, "run_times": {"this_property": ["r²SCAN single point with electric field gradients (6 atoms, 1,620 k-points): 3.0 min on 4 vCPUs (Intel Xeon).", "r²SCAN single point with electric field gradients on a coarser k-mesh as a check (6 atoms, 675 k-points): 66 s on 4 vCPUs (Intel Xeon).", "r²SCAN single point (6 atoms, 336 k-points): 26 s on 4 vCPUs (Intel Xeon).", "Together these used 18 vCPU-minutes."]}}